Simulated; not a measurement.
{"formula": "TaReSi", "space_group": "P-62m", "property": "optical response and colour of a metal", "method": {"name": "r²SCAN", "program": "dft", "known_error": "In our tests on 21 metals, its reflectance near 633 nm missed the measured one by 4 percentage points in the median, but by 19 to 28 in copper, TiN and AuAl₂, and in an earlier test by 38 in VN."}, "notes": ["The spectrum is that of independent particles, without local fields or spin–orbit coupling. The free electrons' damping isn't calculated, but taken as 0.1 eV. The transitions between bands are smeared by 0.1 eV, and their lifetimes, which would smooth peaks and dips, are left out.", "A reflectance is a flat surface's at normal incidence, and the colour is that of its mirror reflection in daylight. They and ε are means over polarisations. The film is free-standing and has that mean ε, and the sunlight is AM1.5G. The sphere is far smaller than the wavelength, and a value for a range is a mean over photon energy. The dip is the lowest clear local minimum from 390 to 750 nm, and its place is only rough.", "The lowest plasmon is taken as the first energy at which ε₁ rises through zero with an ε₂ under 2, or under 5 if that zero is sharp. The strongest peak of energy loss can lie far higher. Over 8 eV ε₁ often grazes zero, so the plasmon can be many eV wide, and another zero could have counted. Its energy hasn't been tested against measurement.", "The remaining notes are on the crystal's structure and ground state.", "A real form can lie above another if it is made at high pressure or temperature. DFT can also misrank two forms, as r²SCAN puts rutile above anatase, and hcp Co above bcc."], "caution": "The crystal's structure or ground state is in some doubt; see the notes after the results.", "values": {"unscreened_plasma_energy_of_free_electrons_eV": 2.96, "least_unscreened_plasma_energy_over_polarisations_eV": 2.33, "polarisation_of_plasmon_and_onset": "along c", "lowest_plasmon_eV": 22.07, "interband_onset_eV": null, "reflectance_percent": {"450 nm": 52, "550 nm": 52, "633 nm": 48, "650 nm": 47}, "permittivity_at_633_nm": {"ε1": 21, "ε2": 18}, "dip_in_reflectance": {"wavelength_nm": 730, "reflectance_percent": 43}, "interband_ε2": {"0.5 eV": 60, "0.75 eV": 40, "1 eV": 35, "1.25 eV": 21, "1.5 eV": 15, "2 eV": 20, "3 eV": 22, "5 eV": 13}, "colour_CIELAB": {"L*": 77, "a*": -4, "b*": -1, "C*": 4}, "sunlight_absorbed_by_an_opaque_piece_percent": 46, "daylight_through_a_10_nm_film_percent": 16, "width_of_hyperbolic_range_eV": 0.0, "absorption_of_a_small_sphere_in_water_um2_per_um3": {"400 to 700 nm": 7.6, "700 to 1350 nm": 5.3}, "mean_interband_ε2_from_800_to_2500_nm": 32}, "structure": {"cell": {"a": 6.83, "c": 3.283}, "sites": [["Ta", "3f", 0.4008, 0, 0], ["Re", "3g", 0.7404, 0, 0.5], ["Si", "1a", 0, 0, 0], ["Si", "2d", "1/3", "2/3", 0.5]], "relaxed_in": "r²SCAN", "starting_structure": "a calculated one from the Materials Project"}, "ground_state": {"method": "r²SCAN", "program": "dft", "energy_above_hull_meV_per_atom": 22, "magnetic_order": "none"}, "notes_on_the_results": {"notes": ["The DFT code found the electrons' ground state again for the spectrum, with its own PAW datasets, at the structure that an earlier build had relaxed. The spectrum's ε₁ includes, at each photon energy, the part from the empty bands above those that are summed, and from the atoms' cores where their datasets allow that.", "The free electrons' plasma energy is 2.96 eV (2.3 across c and 3.9 along c). The plasmon is given for light polarised along c, where the crystal conducts best. That polarisation's ε₁ first rises through zero at 1.56 eV, but with an ε₂ of 12 that is too damped to count as a plasmon. The lowest zero that is sharp, or has little loss, is the plasmon at 22.07 eV.", "Up to 8 eV, the mean ε₂ of the transitions between bands has a local peak of 30 at 2.4 eV. For light polarised along c, the ε₂ of the transitions between bands is already over 1 at 0.3 eV, the lowest energy that is looked at, so no onset is given. A clear window, in which it stays under 1 just above the plasmon, is looked for only where the plasmon lies under 5 eV.", "At 633 nm, by axis, ε is 24 + 22i across c and 13 + 12i along c. Depending on the polarisation, it reflects 52% across c and 41% along c, a contrast of 10 points by the unrounded values.", "Between 0.5 and 5 eV, a small sphere of it in water absorbs with its most prominent peak at 1.56 eV, where its cross-section for each volume is 7.5 μm² per μm³ and ε is −0.18 + 12i for the polarisation that absorbs most. By 5 eV that cross-section has risen further, to 41. The sphere's plasmon needs ε₁ near −3.5 and a small ε₂.", "From 0.37 eV to 1.56 eV, ε₁ is negative for one polarisation and positive for another, and that is the widest of several such stretches. But to count as hyperbolic it has to be larger in size than ε₂ in both, and no such range is 0.05 eV wide. Within that stretch it comes nearest at 0.69 eV, where ε is 22 + 43i across c and −45 + 41i along c.", "ε₁ only grazes zero at the plasmon of 22.07 eV, so a small change in ε₁ would remove that crossing. At energies just above the plasmon it stays under 0.02, and it turns negative again at 22.26 eV. Its widest positive stretch after that is from 22.48 eV to the spectrum's end, at 24.00 eV.", "The remaining notes are on the crystal's structure and ground state.", "The crystal lies 22 meV per atom above another structure of this formula, one from the Materials Project in space group Ima2."]}, "run_times": {"this_property": ["r²SCAN single point with independent-particle optics (9 atoms, 637 k-points, 73 empty bands, k·p interpolation between the k-points): 28 s on 16 vCPUs (Intel Xeon)."]}}